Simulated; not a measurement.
{"formula": "Li2Sn2S3", "space_group": "C2/m", "property": "relaxed structure and formation energy", "method": {"name": "r²SCAN", "program": "dft", "known_error": "On compounds other than oxides and halides in our tests, it missed measured formation enthalpies by 0.06 eV per atom and volumes by 1.6% on average. Its competing phases and elements may have used any of our builds. Put on one zero, their energies agreed within 0.13 meV per atom in nine of ten, but about one magnetic run in fifty ended in another state."}, "notes": ["A learned potential took the relaxation's first steps, and DFT finished it. No distortion of lower symmetry was looked for, except any that an order of spins or orbitals brings, so the crystal may be unstable against one.", "The values with spin–orbit coupling rest on a further run, with no atom moved. All the others leave it out.", "The hull is built from a list of measured and predicted phases of these elements, in the same method. Most of those were relaxed by a learned potential and then loosely by DFT, which in a few left the potential's cell as it was.", "A label such as S1 counts that element's sites, in the structure's order.", "The formation energy is relative to bcc Li, grey Sn and orthorhombic S₈.", "Our list of phases has no other structure of this formula, so none was compared."], "caution": "Some of these results are doubtful; see the notes after them.", "values": {"formation_energy_eV_per_atom": -0.888, "energy_above_hull_meV_per_atom": 39, "cohesive_energy_eV_per_atom": 3.54, "band_gap_eV": 0.58, "gap_is_direct": false, "least_direct_gap_eV": 0.92, "density_g_per_cm3": 3.76, "volume_Å3_per_atom": 21.93, "magnetic_order": "none", "formation_energy_with_spin_orbit_eV_per_atom": -0.881, "band_gap_with_spin_orbit_eV": 0.55, "least_direct_gap_with_spin_orbit_eV": 0.89, "dimensions_of_bonding": 3, "is_polar": false, "nearest_neighbours_Å": {"Li–S": 2.37, "Sn–S": 2.59}, "neighbours": {"Li": "4 S (1 at 2.37, 1 at 2.45 and 2 at 2.47 Å) [LiS₄ tetrahedron, angles 102 to 123°]", "Sn": "5 S (1 at 2.59, 2 at 2.87 and 2 at 2.97 Å)", "S1": "2 Li at 2.37 Å (180° apart) and 4 Sn at 2.87 Å", "S2": "3 Li (1 at 2.45 and 2 at 2.47 Å) and 3 Sn (1 at 2.59 and 2 at 2.97 Å)"}, "shortest_distances_of_other_pairs_Å": {"Li–Li": 2.87, "Li–Sn": 3.46, "Sn–Sn": 3.75}, "lowest_mixture_of_other_formulas": [{"formula": "SnS", "space_group": "Pnma", "share_of_atoms": 0.571, "formation_energy_eV_per_atom": -0.488, "structure_is_from": "the Materials Project"}, {"formula": "Li2S", "space_group": "Fm-3m", "share_of_atoms": 0.429, "formation_energy_eV_per_atom": -1.511, "structure_is_from": "the Materials Project"}], "energy_above_that_mixture_meV_per_atom": 39}, "structure": {"cell": {"a": 13.277, "b": 4.094, "c": 6.424, "beta": 118.44}, "sites": [["Li", "4i", 0.1882, 0, 0.0487], ["Sn", "4i", 0.4063, 0, 0.6453], ["S", "2a", 0, 0, 0], ["S", "4i", 0.2294, 0, 0.7145]], "relaxed_in": "r²SCAN", "before_relaxation": {"source": "a calculated one from the Alexandria database", "space_group": "C2/m", "cell": {"a": 13.445, "b": 4.117, "c": 6.44, "beta": 118.38}, "sites": [["Li", "4i", 0.1875, 0, 0.0489], ["Sn", "4i", 0.4048, 0, 0.6433], ["S", "2a", 0, 0, 0], ["S", "4i", 0.229, 0, 0.7156]]}}, "notes_on_the_results": {"notes": ["With a gap as narrow as this crystal's, r²SCAN can put the wrong valley lowest, as it does in Ge.", "Through its 4 S, Li shares edges with 2 Li and 3 Sn, and corners with 3 Li (Li–S–Li 112 to 180°) and 7 Sn. Through its 5 S, Sn shares edges with 3 Li and 5 Sn, and corners with 7 Li and 2 Sn (Sn–S–Sn 180°).", "The relaxed crystal is itself among the listed phases, one from Alexandria.", "No moments survive from a start with parallel spins.", "The band gap is indirect, from Γ to the zone-boundary point k = (1, 0, 0). The least direct gap lies at the zone-boundary point k = (1, 0, 0). Here k is in the reciprocal axes of the conventional cell.", "At its size, the gap in r²SCAN is typically 20 to 40% too narrow, by our tests, and can be under half the real one."]}, "run_times": {"relaxation_and_ground_state": ["The learned potential PET-MAD, first guess at the structure, which DFT may not use (7 atoms): 10 s on 4 vCPUs (AMD EPYC).", "r²SCAN single point, 2 runs (7 atoms): 10 s (60 k-points, spin-polarised) and 13 s (80 k-points) on 4 vCPUs.", "r²SCAN relaxation, 2 runs (7 atoms): 18 s (120 k-points, 8 steps) and 20 s (240 k-points, 5 steps) on 4 vCPUs (Intel Xeon).", "r²SCAN single point with band energies, 2 runs (7 atoms, 144 k-points): 17 s (bands at 10 k-points) and 18 s (bands at 238 k-points) on 4 vCPUs.", "r²SCAN+SOC single point with band energies (7 atoms, 80 k-points, bands at 12 k-points): 23 s on 4 vCPUs (Intel Xeon Platinum 8175M).", "Together these used 8.6 vCPU-minutes."]}}